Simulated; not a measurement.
{"formula": "Sr2CaUO6", "space_group": "P2_1/c", "property": "refractive index and optical absorption", "method": {"name": "r²SCAN with spin–orbit coupling, by independent particles, with the shift that would give HSE06's gap without the coupling, and without excitons, local fields or phonons", "program": "dft", "known_error": "In our tests it missed 15 measured gaps of compounds of Tl, Pb or Bi by 0.4 eV on average, mostly too low, and eight refractive indices were 4% too high."}, "notes": ["Each transition is smeared by 0.1 eV, which limits how well an onset is placed.", "The remaining notes are on the crystal's structure and ground state.", "Where empty 5f levels set the gap, that in r²SCAN can be far narrower than a hybrid functional's, and we haven't tested it against measurement.", "With spin–orbit coupling a gap in r²SCAN is usually too narrow, so it needn't be nearer the real one than the gap without."], "caution": "Some of these results are doubtful; see the notes after them.", "structure": {"cell": {"a": 5.929, "b": 6.087, "c": 10.301, "beta": 124.89}, "sites": [["Sr", "4e", 0.2343, 0.0482, 0.7475], ["Ca", "2a", 0, 0, 0], ["U", "2d", 0.5, 0, 0.5], ["O", "4e", 0.1678, 0.1888, 0.4509], ["O", "4e", 0.2523, 0.72, 0.4393], ["O", "4e", 0.3688, 0.0425, 0.2655]], "relaxed_in": "r²SCAN", "starting_structure": "a calculated one from the Materials Project"}, "values": {"refractive_index_at_long_wavelengths": 1.91, "electronic_permittivity": 3.63, "refractive_index_at_589_nm": 1.94, "refractive_index_at_589_nm_by_polarisation": {"at 17° from c": 1.93, "along b": 1.94, "at 18° from a": 1.95}, "birefringence_at_long_wavelengths": 0.018, "birefringence_at_589_nm": 0.019, "abbe_number": 36, "onset_of_direct_absorption_at_1_per_μm_eV": 4.01, "onset_above_band_gap_eV": 0.17, "onset_of_direct_absorption_at_10_per_μm_eV": 5.52, "direct_absorption_at_589_nm_per_μm": 0, "efficiency_of_an_ideal_solar_cell_0.5_μm_thick_by_direct_absorption_percent": 0.0}, "ground_state": {"method": "r²SCAN", "program": "dft", "energy_above_hull_meV_per_atom": 0, "magnetic_order": "none"}, "notes_on_the_results": {"notes": ["Every transition is moved up by 1.68 eV, which without the coupling would make the least direct gap 4.17 eV, as in HSE06. The coupling narrows r²SCAN's least direct gap by 0.31 eV, to 2.18 eV, which the shift makes 3.86 eV. It narrows r²SCAN's band gap by 0.30 eV, and the same change turns the 4.14 eV in HSE06 into 3.84 eV.", "Some polarisation reaches 1 per μm at 3.98 eV, and at 4.09 eV all of them do, a spread of 0.11 eV. The first polarisation lies along a and the last perpendicular to the ab plane, 88° apart.", "Up to 11 eV, the mean ε₂, smoothed, has 5 peaks, of which the lowest in energy and the most prominent are 3.5 at 5.9 eV, 2.7 at 7.1 eV, 4.8 at 8.0 eV and 4.7 at 9.3 eV.", "Without the coupling, by the same functional and shift, absorption would reach 1 per μm at 4.90 eV, which is 0.76 eV above its band gap of 4.14 eV; the spread between polarisations would be 0.60 eV; the index at 589 nm would be 1.95; the Abbe number would be 35.6; a film's efficiency would be 0.0%.", "With an empty 5f shell, the real absorption can begin far under HSE06's gap. UO₃'s begins about 1 eV under it (Wei et al., Chem. Sci. 16, 6744, 2025), and uranyl salts absorb from 2.5 eV (Skrodzki et al., Sci. Rep. 8, 11629, 2018), though our HSE06 gives UO₂F₂ a gap of 5.0 eV. r²SCAN misplaces the f levels of uranium, so the transitions from or to them are unreliable."]}, "run_times": {"this_property": ["r²SCAN single point (20 atoms, 36 k-points): 15 s on 4 vCPUs (AMD EPYC).", "HSE06 single point with band energies (20 atoms, 36 k-points, bands at 7 k-points): 3.6 min on 16 vCPUs (AMD EPYC).", "r²SCAN+SOC single point with band energies (20 atoms, 36 k-points, with a search for the band edges over many further k-points): 4.9 min on 16 vCPUs (AMD EPYC).", "r²SCAN+SOC single point with independent-particle optics (20 atoms, 36 k-points, 972-point k-mesh for the optics, 236 empty bands): 40 min on 32 vCPUs (AMD EPYC).", "r²SCAN single point with independent-particle optics (20 atoms, 36 k-points, 972-point k-mesh for the optics, 118 empty bands): 3.0 min on 16 vCPUs (AMD EPYC).", "r²SCAN single point with independent-particle optics (20 atoms, 60 k-points, 118 empty bands): 9.5 min on 4 vCPUs (AMD EPYC).", "Together these used 25 vCPU-hours."]}}